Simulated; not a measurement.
{"material": "amorphous SiO₂/largely crystalline HfO₂ with an oxide layer of 75% Lu and 25% Al", "family": "dipole layers between amorphous silica and largely crystalline hafnia", "design": {"dopant": "Al", "codopant": "Lu", "share": 75}, "added_cations_1e14_per_cm2": {"Al": 1.81, "Lu": 5.44}, "method": "Learned potentials made this structure. NEP89 quenched the two films, and PET-MAD relaxed them, and then, with every mass set to 25 u, melted the middle of the stack at 5000 K, held it at 3200 K for 4.5 ps, cooled it to 1400 K in 9 ps and then to 100 K, and relaxed it. r²SCAN at 500 eV (PAW, Γ point, dipole correction) then relaxed it for up to 12 steps, towards 0.12 eV/Å. Atoms tagged 0 stayed where the potentials put them, and those tagged 2 moved as one body. The undoped stacks' and crystalline oxides' values were calculated beforehand in the DFT code, with the same PAW files. A threshold shift is the vacuum step of a blank, which is the same stack with a layer of HfO₂, less this stack's.", "check_against_measurements": "This method missed its check: for six elements, differences between mean shifts were 0.32 V off, where 0.25 was allowed and predicting no change gives 0.44. That supports a large change's direction, and not its size. The other quantities are unchecked. Measured with Al alone, in other stacks: +40 mV for each 10¹⁴/cm² (Suarez-Segovia et al., IEEE Electron Device Letters), and +0.12 V for 0.56 nm of its oxide (Zheng et al., IEEE Transactions on Electron Devices, 2022). No measured shift was compared for Lu.", "limits": "There is no silicon channel, gate metal or fixed charge, and the layer was put at the interface by hand. The potentials have no explicit long-range electrostatics. PET-MAD's energies favour large dipoles more than r²SCAN's do, so it probably exaggerates differences between layers. The slab's free faces can set its gap. The melt's height is fixed by an assumed volume for each oxide, which the added thickness mostly repeats.", "note": "This is one small glass. Its step scatters from glass to glass by 0.6 to 1.2 V, depending on the layer, so only the mean of many is a prediction. A state's shares are as the DFT code divides it among the atoms, and another division would give other shares.", "zero_of_the_shifts": "The blank only adds HfO₂ to HfO₂, which should shift nothing, yet its vacuum step lies 0.26 ± 0.05 V from that of the stack with no layer, for an unknown cause. So the zero of these shifts is unsure by about that much, and those from the blank were mostly more negative than the measured ones. This layer's mean shift is negative from the blank and positive from the stack with no layer, so the calculation doesn't show which way it moves a threshold.", "threshold_shift_of_all_cells_V": {"mean": -0.116, "standard_error": 0.075, "cells": 128, "mean_from_the_stack_with_no_layer": 0.149}, "r2SCAN": {"vacuum_step_hafnia_less_silica_eV": -0.361, "slab_gap_eV": 3.716, "highest_filled_state_shares": {"Si": 0.0, "O": 0.91, "Hf": 0.09, "Lu": 0.0, "Al": 0.0}, "lowest_empty_state_shares": {"Si": 0.05, "O": 0.51, "Hf": 0.34, "Lu": 0.1, "Al": 0.01}, "threshold_shift_V": -1.66, "largest_force_left_eV_per_angstrom": 0.459, "dopants": {"Al": {"effective_coordination_number": 3.98, "oxygen_bond_angstrom": 1.791, "share_of_its_oxygens_on_Si": 0.14, "share_of_its_oxygens_on_Hf": 0.86}, "Lu": {"effective_coordination_number": 4.6, "oxygen_bond_angstrom": 2.169, "share_of_its_oxygens_on_Si": 0.5, "share_of_its_oxygens_on_Hf": 0.55}}, "Si_O_Si_bridges": 42, "oxygens_on_one_Si": 12, "O_O_bonds": 0}, "structure_from_the_learned_potentials": {"cell_angstrom": [10.5, 10.5, 29.0], "elements": "Si O O Si O O Si O O O O O O O O O O O Si Si O Si O O O O Si Si O O Si O O Si Si O Si O Si Si O O O O Si Si O O O O O O O Si Si O O O Si Si Si O O Si O O O Si O O O Si O Hf Hf O Hf O O O Hf O O Hf O O O O O O Hf Hf Hf O O O O Hf O Hf Hf O O Hf Hf O O Hf O Hf Hf O Hf O Hf O Hf O O O O O Hf O O Hf O O O Hf O O O O O O O O O O O Hf O Hf O O O O O Lu O Lu O Lu Al Lu O O O O Lu Lu O Al", "tags": "11011001011100100110111101100100010001010000011110010010001101101000101011122212211221222112121122221112122112222112111122112212112121122122111211111111111111111111", "positions_angstrom": [[6.076, 10.463, 10.839], [3.237, 6.614, 10.015], [6.627, 9.704, 5.521], [8.334, 0.507, 14.167], [8.612, 6.267, 11.83], [6.718, 4.893, 7.715], [4.509, 2.993, 8.428], [5.873, 2.934, 9.26], [7.6, 8.615, 7.813], [3.932, 3.517, 12.181], [6.117, 5.849, 12.321], [6.964, 9.144, 10.496], [5.556, 5.339, 5.378], [1.045, 4.351, 6.039], [4.679, 10.153, 9.981], [8.348, 3.036, 8.378], [1.243, 9.675, 5.652], [7.486, 4.457, 10.416], [1.994, 7.452, 10.817], [0.204, 8.68, 6.428], [8.568, 9.425, 14.535], [8.905, 0.903, 10.988], [7.338, 1.059, 10.56], [4.528, 2.618, 15.188], [4.457, 6.346, 7.497], [1.912, 4.772, 12.948], [6.323, 5.562, 13.985], [7.862, 9.688, 6.598], [9.864, 2.401, 6.341], [1.732, 3.006, 10.856], [4.021, 10.445, 8.538], [7.293, 3.114, 5.93], [2.915, 6.08, 5.405], [0.769, 2.297, 9.796], [3.371, 5.82, 8.56], [4.822, 3.277, 6.849], [7.117, 3.914, 8.959], [9.626, 10.147, 10.218], [1.555, 5.878, 6.294], [7.231, 5.889, 11.093], [3.652, 4.265, 8.978], [3.831, 10.454, 5.417], [1.917, 5.953, 7.875], [3.85, 1.557, 8.627], [6.113, 4.17, 6.376], [2.278, 3.295, 12.369], [6.722, 6.797, 9.842], [0.667, 6.503, 10.699], [7.267, 6.546, 14.808], [1.891, 1.73, 6.27], [5.171, 9.845, 7.556], [5.536, 0.361, 12.272], [8.015, 0.734, 7.087], [0.844, 2.901, 6.775], [9.774, 7.21, 11.167], [9.223, 9.119, 5.92], [2.683, 10.059, 7.702], [0.941, 3.118, 8.388], [0.525, 9.79, 9.416], [7.579, 8.145, 9.387], [2.395, 0.167, 6.215], [2.588, 7.537, 12.303], [9.09, 7.691, 9.762], [8.362, 2.306, 6.907], [1.167, 0.781, 9.354], [4.749, 7.971, 5.499], [0.517, 7.113, 6.037], [4.431, 6.442, 5.883], [1.648, 8.901, 10.189], [0.293, 8.938, 8.036], [9.804, 2.187, 10.542], [5.069, 9.499, 5.957], [7.043, 1.147, 17.346], [6.288, 2.567, 19.343], [6.983, 6.308, 19.286], [3.814, 8.997, 21.803], [4.932, 7.249, 22.092], [6.297, 0.246, 23.564], [2.414, 4.031, 18.937], [3.813, 5.503, 21.803], [4.93, 0.248, 22.089], [2.998, 8.133, 15.895], [8.942, 0.767, 12.659], [7.595, 8.992, 23.192], [3.814, 2.0, 21.801], [10.288, 7.158, 19.953], [9.065, 5.495, 21.803], [6.341, 1.992, 21.605], [8.74, 0.242, 23.614], [3.86, 8.938, 18.386], [6.487, 2.747, 15.964], [2.347, 8.996, 23.196], [0.893, 5.353, 19.514], [3.49, 3.75, 23.615], [6.111, 8.523, 16.599], [5.115, 6.917, 20.01], [8.739, 3.74, 23.613], [4.929, 3.751, 22.089], [8.744, 7.244, 23.62], [7.592, 1.991, 23.19], [2.382, 8.906, 19.777], [2.447, 6.73, 19.546], [10.161, 7.236, 15.486], [2.344, 1.998, 23.191], [4.606, 7.058, 16.259], [1.048, 3.748, 23.565], [9.066, 8.992, 21.803], [9.414, 8.825, 19.193], [4.99, 3.889, 20.004], [10.184, 7.244, 22.095], [10.18, 3.743, 22.09], [1.095, 8.987, 21.612], [7.595, 5.493, 23.192], [8.256, 6.734, 17.679], [8.198, 7.807, 16.085], [3.496, 7.25, 23.622], [0.836, 1.712, 19.343], [1.094, 8.968, 18.244], [5.34, 3.103, 17.648], [8.904, 9.586, 17.353], [6.343, 8.99, 21.608], [6.302, 7.244, 23.566], [3.968, 5.484, 19.028], [10.455, 3.602, 19.984], [6.298, 3.747, 23.563], [2.344, 5.499, 23.195], [7.63, 8.173, 19.594], [1.091, 1.992, 21.607], [1.643, 1.396, 17.356], [2.373, 9.851, 16.852], [6.342, 5.494, 21.607], [8.088, 3.702, 16.504], [1.092, 5.492, 21.609], [7.712, 4.156, 19.172], [4.094, 0.497, 16.814], [3.49, 0.25, 23.614], [9.064, 1.991, 21.799], [5.595, 6.007, 17.79], [1.053, 7.243, 23.57], [1.049, 0.248, 23.565], [10.073, 0.165, 19.925], [5.461, 10.104, 17.861], [5.52, 0.66, 19.561], [10.18, 0.242, 22.09], [1.592, 3.7, 15.8], [2.314, 0.373, 19.777], [6.503, 3.974, 14.124], [10.421, 5.054, 17.75], [3.224, 5.684, 17.022], [3.684, 5.764, 12.505], [9.624, 2.086, 18.044], [1.175, 5.676, 16.149], [1.305, 10.214, 15.196], [0.878, 1.848, 15.114], [8.789, 0.857, 17.077], [0.167, 8.736, 14.137], [1.894, 2.064, 13.323], [9.299, 1.216, 15.351], [6.936, 1.276, 14.472], [10.164, 8.32, 12.229], [5.191, 2.181, 13.239], [3.275, 2.885, 16.924], [4.779, 6.056, 14.449], [9.047, 3.852, 17.969]]}, "structure_after_r2SCAN": {"cell_angstrom": [10.5, 10.5, 29.0], "elements": "Si O O Si O O Si O O O O O O O O O O O Si Si O Si O O O O Si Si O O Si O O Si Si O Si O Si Si O O O O Si Si O O O O O O O Si Si O O O Si Si Si O O Si O O O Si O O O Si O Hf Hf O Hf O O O Hf O O Hf O O O O O O Hf Hf Hf O O O O Hf O Hf Hf O O Hf Hf O O Hf O Hf Hf O Hf O Hf O Hf O O O O O Hf O O Hf O O O Hf O O O O O O O O O O O Hf O Hf O O O O O Lu O Lu O Lu Al Lu O O O O Lu Lu O Al", "tags": "11011001011100100110111101100100010001010000011110010010001101101000101011122212211221222112121122221112122112222112111122112212112121122122111211111111111111111111", "positions_angstrom": [[6.086, 10.347, 10.817], [3.281, 6.63, 9.996], [6.627, 9.704, 5.521], [8.565, 0.07, 13.967], [8.665, 6.244, 11.757], [6.718, 4.893, 7.715], [4.509, 2.993, 8.428], [5.866, 2.949, 9.278], [7.6, 8.615, 7.813], [3.938, 3.534, 12.096], [6.163, 5.707, 12.203], [6.999, 9.055, 10.486], [5.556, 5.339, 5.378], [1.045, 4.351, 6.039], [4.685, 10.094, 9.954], [8.348, 3.036, 8.378], [1.243, 9.675, 5.652], [7.573, 4.416, 10.39], [1.992, 7.399, 10.749], [0.204, 8.68, 6.428], [8.765, 8.996, 14.264], [8.916, 0.826, 10.897], [7.312, 0.992, 10.56], [4.839, 2.288, 14.924], [4.457, 6.346, 7.497], [2.029, 4.685, 13.209], [6.522, 5.27, 13.816], [7.862, 9.688, 6.598], [9.864, 2.401, 6.341], [1.624, 3.204, 10.876], [4.021, 10.445, 8.538], [7.293, 3.114, 5.93], [2.915, 6.08, 5.405], [0.764, 2.334, 9.824], [3.371, 5.82, 8.56], [4.822, 3.277, 6.849], [7.117, 3.914, 8.959], [9.603, 10.12, 10.028], [1.555, 5.878, 6.294], [7.292, 5.852, 11.026], [3.652, 4.265, 8.978], [3.831, 10.454, 5.417], [1.917, 5.953, 7.875], [3.85, 1.557, 8.627], [6.113, 4.17, 6.376], [2.308, 3.268, 12.37], [6.746, 6.738, 9.777], [0.698, 6.414, 10.584], [7.636, 6.155, 14.474], [1.891, 1.73, 6.27], [5.171, 9.845, 7.556], [5.507, 0.164, 12.244], [8.015, 0.734, 7.087], [0.844, 2.901, 6.775], [9.816, 7.161, 11.065], [9.223, 9.119, 5.92], [2.683, 10.059, 7.702], [0.941, 3.118, 8.388], [0.581, 9.808, 9.394], [7.604, 8.088, 9.348], [2.395, 0.167, 6.215], [2.506, 7.422, 12.293], [9.116, 7.619, 9.67], [8.362, 2.306, 6.907], [1.248, 0.802, 9.475], [4.749, 7.971, 5.499], [0.517, 7.113, 6.037], [4.431, 6.442, 5.883], [1.696, 8.869, 10.142], [0.293, 8.938, 8.036], [9.777, 2.151, 10.491], [5.069, 9.499, 5.957], [7.414, 0.668, 17.121], [6.797, 1.927, 18.989], [7.472, 5.653, 18.844], [4.369, 8.387, 21.398], [5.486, 6.638, 21.687], [6.851, -0.365, 23.159], [2.962, 3.425, 18.574], [4.367, 4.892, 21.398], [5.484, -0.363, 21.684], [3.133, 7.656, 15.33], [9.09, 0.528, 12.492], [8.15, 8.381, 22.788], [4.369, 1.389, 21.396], [10.923, 6.586, 19.552], [9.619, 4.884, 21.399], [6.895, 1.381, 21.201], [9.294, -0.369, 23.21], [4.246, 8.246, 17.778], [6.853, 2.36, 15.646], [2.901, 8.385, 22.792], [1.434, 4.764, 19.085], [4.045, 3.139, 23.211], [6.489, 8.085, 16.305], [5.665, 6.333, 19.6], [9.294, 3.13, 23.208], [5.484, 3.14, 21.684], [9.299, 6.633, 23.216], [8.146, 1.38, 22.785], [2.772, 8.238, 19.36], [3.013, 6.154, 19.335], [10.563, 6.815, 15.102], [2.898, 1.388, 22.787], [4.794, 6.787, 16.197], [1.602, 3.138, 23.16], [9.62, 8.381, 21.398], [9.862, 8.156, 18.824], [5.544, 3.298, 19.631], [10.738, 6.633, 21.69], [10.734, 3.132, 21.685], [1.649, 8.376, 21.207], [8.149, 4.882, 22.788], [8.683, 6.292, 17.29], [8.645, 7.396, 15.676], [4.05, 6.64, 23.218], [1.272, 1.098, 18.987], [1.496, 8.331, 17.819], [5.742, 2.525, 17.344], [9.251, 9.066, 17.085], [6.897, 8.379, 21.203], [6.857, 6.633, 23.161], [4.473, 4.893, 18.712], [10.994, 3.029, 19.586], [6.852, 3.136, 23.159], [2.898, 4.888, 22.79], [8.248, 7.333, 19.475], [1.645, 1.381, 21.203], [1.952, 0.819, 17.017], [2.702, 9.355, 16.49], [6.896, 4.883, 21.202], [8.528, 3.214, 16.122], [1.647, 4.882, 21.205], [8.192, 3.558, 18.776], [4.413, 0.017, 16.476], [4.044, -0.361, 23.209], [9.618, 1.38, 21.395], [5.954, 5.438, 17.348], [1.607, 6.632, 23.166], [1.603, -0.363, 23.16], [10.558, -0.46, 19.53], [5.844, 9.646, 17.461], [5.927, 0.02, 19.249], [10.734, -0.368, 21.685], [2.025, 3.143, 15.632], [2.803, -0.281, 19.247], [6.739, 3.679, 13.833], [10.861, 4.518, 17.376], [3.424, 5.397, 16.853], [3.811, 5.715, 12.558], [10.029, 1.544, 17.712], [1.596, 5.159, 15.656], [1.649, 9.862, 14.85], [1.098, 1.418, 14.929], [9.134, 0.31, 16.824], [0.954, 8.198, 13.793], [1.973, 1.899, 13.098], [9.563, 0.724, 15.13], [7.177, 0.872, 14.277], [10.298, 8.276, 12.069], [5.337, 2.103, 12.97], [3.656, 2.243, 16.7], [5.029, 5.74, 14.37], [9.521, 3.31, 17.569]]}, "run_times": ["melt and quench of 2 cells with the learned potential PET-MAD, 64 runs (164 atoms): 2,341 to 5,345 s each on 4 vCPUs (AMD EPYC, Intel Xeon).", "r²SCAN relaxation, 128 runs (164 atoms): 129 to 1,800 s each on 16 vCPUs (AMD EPYC, Intel Xeon).", "HSE06 single point, 4 runs (164 atoms): 453 to 1,175 s each on 16 vCPUs (AMD EPYC, Intel Xeon)."]}